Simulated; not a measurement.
{"formula": "K3Ac3NpS8", "space_group": "R-3m", "property": "effective masses", "method": {"name": "r²SCAN+rVV10 without spin–orbit coupling or phonons, as the bare bands' conductivity masses, averaged over each edge's carriers at 300 K", "program": "The DFT code and BoltzTraP2 26.3.1"}, "notes": ["A carrier's mass is the harmonic mean over directions.", "The distance to the next band is the least at one k-point, among the states within 0.1 eV of the edge.", "The masses are averaged over magnetic domains.", "The moments are held in their order, which a real crystal may have lost at 300 K. Another order, even of nearly the same energy, can halve or double a heavy mass.", "Values are capped at 50 mₑ. A heavier mass is only rough, and the interpolation's noise can make it far too light.", "In reality an actinide's 5f bands are much changed by spin–orbit coupling and by correlation, which are left out, so the figures for any edge that is made of them are only a rough guide.", "The remaining notes are on the crystal's structure and ground state.", "A partly filled 5f shell has several states in r²SCAN, and a calculation can end in one that is up to 0.1 eV per atom above the lowest, with another gap and another ranking of the magnetic orders.", "The ground state's moments on neptunium are the spins alone, without the orbital moments that spin–orbit coupling brings. The real moments on neptunium, and their order, may be quite different, or they may vanish.", "r²SCAN puts the filled 5f levels of neptunium too high and the empty ones too low, so the real gap may be much wider than r²SCAN's.", "With spin–orbit coupling a gap in r²SCAN+rVV10 is usually too narrow, so it needn't be nearer the real one than the gap without.", "r²SCAN+rVV10 can choose the wrong magnetic order, or give one to a crystal that really has none."], "caution": "Some of these results are doubtful; see the notes after them.", "structure": {"cell": {"a": 8.678, "c": 21.898}, "sites": [["K", "9d", 0.5, 0, 0.5], ["Ac", "9e", 0.5, 0, 0], ["Np", "3a", 0, 0, 0], ["S", "6c", 0, 0, 0.2602], ["S", "18h", 0.153, 0.847, 0.0674]], "relaxed_in": "r²SCAN+rVV10", "starting_structure": "a calculated one from the Alexandria database"}, "values": {"electron_mass_mₑ": 5.6, "electron_masses_by_direction_mₑ": {"in the ab plane": 3.8, "along c": "over 50"}, "electron_density_of_states_mass_mₑ": 7.8, "effective_density_of_conduction_states_at_300_K_per_cm3": 5.5e+20, "distance_to_the_next_conduction_band_of_its_spin_eV": 0.0, "hole_mass_mₑ": 7.6, "hole_masses_by_direction_mₑ": {"in the ab plane": 5.2, "along c": "over 50"}, "hole_density_of_states_mass_mₑ": 5.7, "effective_density_of_valence_states_at_300_K_per_cm3": 3.4e+20, "distance_to_the_next_valence_band_of_its_spin_eV": 0.05}, "ground_state": {"method": "r²SCAN+rVV10", "program": "dft", "energy_above_hull_meV_per_atom": 51, "magnetic_order": "antiferromagnetic", "kind_of_order_is_decided_in_this_method": false}, "notes_on_the_results": {"notes": ["Electrons: 3.76 mₑ in the ab plane and over 1000 along c, with a harmonic mean of 5.62. Their density-of-states mass, with all bands and valleys, is 7.80 mₑ. At the edge's own wavevector, the next band of its spin lies 0.09 eV higher. Among the states within 0.1 eV of the edge, that vertical distance falls to zero.", "Holes: 5.20 mₑ in the ab plane and 93 along c, with a harmonic mean of 7.59. Their density-of-states mass, with all bands and valleys, is 5.67 mₑ. At the edge's own wavevector, the next band of its spin lies 0.09 eV lower. Among the states within 0.1 eV of the edge, that vertical distance falls to about 0.05 eV.", "The gap of these bands, 1.49 eV, is well under HSE06's, 2.94, so their edges may be other states than the real ones, or have other shapes.", "The magnetic cell is twice as large as the crystal's primitive cell. That folds the bands, so the next band can be the same one, brought from another wavevector.", "The remaining notes are on the crystal's structure and ground state.", "The magnetic order is undecided, since the states that were compared may fill their orbitals differently.", "The ground state's band edges weren't searched for again with spin–orbit coupling, so its gap with that may be too wide."], "on_the_method": {"known_error": "We have no test on magnets or on bands as narrow as its electrons' and holes', whose masses depend strongly on the functional, and whose real carriers often hop as small polarons."}}, "run_times": {"this_property": ["r²SCAN+rVV10 single point with band energies, 5 runs (30 atoms, 64 k-points, spin-polarised): from 5.1 min (bands at 165 k-points) to 18 min (bands at 320 k-points) on 16 vCPUs, summing to 52 min.", "BoltzTraP2, band interpolation and Boltzmann transport (30 atoms, 14 bands, 408 irreducible k-points): 4 s on 4 vCPUs (Intel Xeon).", "Together these used 14 vCPU-hours."]}}